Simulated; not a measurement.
{"pair": "Ca–Os", "atomic_numbers": [20, 76], "series": ["Short-range repulsion between Ca and another atom", "Short-range repulsion between Os and another atom"], "about": "The energy of two neutral atoms as they're pushed together, over that of the separate atoms in the same method. It sets how an ion scatters and slows in plasma etching, sputtering and implantation. Each value is that of the lowest electronic state found with the nuclei at rest. A real collision can be too fast to stay in that state, and can eject electrons, and in a solid the neighbours change the last few eV.", "method": "All-electron calculations in PySCF, spin-unrestricted, with scalar relativity (spin-free X2C), Gaussian nuclei, density fitting and no spin–orbit coupling. The basis is Dyall's uncontracted all-electron triple-zeta one, to which we added even-tempered diffuse functions, and d and f functions in its gaps. It has no counterpoise correction. Of the functionals, r²SCAN is the main one, and only ωB97M-V has a term for dispersion.", "search": "At each distance r²SCAN searched the spins and the numbers of filled σ, π, δ and φ orbitals, in the like double-zeta basis, with real orbitals and the symmetry C2v. It moved one electron at a time, tried the neighbouring distances' configurations and orbitals, and tried opposite spins on the two atoms. The other methods ranked up to twelve of its configurations within 2 eV of its lowest, in that basis. Its own lowest few and each of theirs were then run in the triple-zeta basis, where each method gives its lowest. They all start from r²SCAN's orbitals, so they can miss a state that it puts higher or lacks, as where Hartree–Fock would part the two spins further, or slide into another of the same symmetry. No solution's stability was tested, so one may be a saddle point, and too high. For each free atom, up to eight within 2 eV were run in every method. A d-block atom was also run from every high-spin filling of its s and d orbitals, and of their hybrids. Under about 100 eV, Hartree–Fock then made a like search of its own for the pair, and gives the lower of its two results. MP2 and CCSD(T) weren't run on that search's states.", "correlated_methods": "CCSD(T) is unrestricted MP2 in the triple-zeta basis, plus the difference between CCSD(T) and MP2 in the double-zeta one, without its highest empty orbitals. For the pair it's the lowest over the configurations that are lowest in r²SCAN, ωB97M-V or MP2. A run with an amplitude over 0.6 has broken down, and isn't counted, for the pair or for an atom. CCSD(T) also needs the same Hartree–Fock determinant in both bases. So under 100 eV it isn't given where a jump in the difference between their MP2 correlation energies suggests otherwise, as at about 0.2% of points. MP2 and CCSD(T) correlate the outer 16 of the 96 electrons, and are given only at distances where a gap still lies between those and the rest. In MP2 tests of four heavy pairs that freeze shallow shells, that raised the repulsion by up to 4% at 20 to 110 eV, and by up to 16% at a few eV.", "formulas": "ZBL, Kr–C and Molière aren't calculations of this pair. They're the general screened Coulomb formulas that simulators of sputtering and implantation use, with the last two on Firsov's screening length, as in SDTrimSP's manual (Mutzke et al., report IPP 2019-02).", "numerical_checks": "A sample of 89 pairs was searched again, about twice as widely. Atoms with open d shells are the hardest to search, and there is one such atom in 39 of those pairs, and two in 14. Of the sample's 1845 distances, the second search was over 0.05 eV lower at 5 (at worst by 0.08 eV, for Mg–La at 2.2 Å, or 4% of its energy of 2.11 eV), and the first at 4 (at worst by 0.12 eV, for Br–Zr at 2 Å, or 7.1% of its energy of -1.67 eV). At 24 test geometries of 12 pairs, a much finer grid, exact integrals on the same density, and dropping fewer nearly dependent functions each moved r²SCAN's repulsion by at most 0.004 eV, and at most 0.7%.", "lab_check": "This sort of pair hasn't been checked against measurements, which we have only for pairs of noble gases. Pairs of noble gases missed our check against 26 curves of 14 pairs, which were fitted to the scattering of fast beams between 1954 and 1974, and mostly come from one review (Leonas, Sov. Phys. Usp. 15, 266 (1973)). At the middles of those curves, from 0.4 to 78 eV, r²SCAN's closest approach is off by a mean 5.4% (the mark was 5%, the signed mean is +3.7% and the worst 13%), CCSD(T)'s by 5.4% and the ZBL formula's by 9.7%. In its changes between pairs, of a mean 0.61 Å, r²SCAN is off by 21% (the mark was a third), with the right sign in 219 of the 222 over 0.1 Å.", "doubts": ["All the methods lack spin–orbit coupling, which is strong in Os. In rough tests of six pairs with W, Pt, Pb or Bi (smeared r²SCAN without spin, in the double-zeta basis), it raised the repulsion by 8 to 48% at 2 to 5 eV, and moved it by up to 5% near 35 eV, and by at most 0.6% over 200 eV. So the last few eV are probably too low, and the free atom's spin needn't be the real one's.", "Some of these results are doubtful; see the notes after them."], "free_atoms_in_r²SCAN": {"Ca": {"spin": 0, "highest_filled_level_eV": -3.83}, "Os": {"spin": 4, "highest_filled_level_eV": -5.02}}, "energies_eV": [{"distance_Å": 0.3, "r²SCAN": 8651.4, "LDA": 8633.2, "PBE0": 8647.3, "ωB97M-V": 8651.5, "Hartree–Fock": 8656.4, "ZBL": 9386.2, "Kr–C": 8731.7, "Molière": 9288.0}, {"distance_Å": 0.35, "r²SCAN": 5789.5, "LDA": 5773.6, "PBE0": 5786.4, "ωB97M-V": 5790.1, "Hartree–Fock": 5795.8, "ZBL": 6293.8, "Kr–C": 5834.2, "Molière": 6494.4}, {"distance_Å": 0.4, "r²SCAN": 3979.7, "LDA": 3966.1, "PBE0": 3977.4, "ωB97M-V": 3980.4, "Hartree–Fock": 3986.0, "ZBL": 4367.7, "Kr–C": 4025.4, "Molière": 4682.5}, {"distance_Å": 0.45, "r²SCAN": 2792.6, "LDA": 2781.5, "PBE0": 2791.3, "ωB97M-V": 2793.6, "Hartree–Fock": 2798.9, "ZBL": 3115.5, "Kr–C": 2850.4, "Molière": 3450.5}, {"distance_Å": 0.5, "r²SCAN": 2008.6, "LDA": 1999.0, "PBE0": 2007.9, "ωB97M-V": 2009.9, "Hartree–Fock": 2015.6, "ZBL": 2272.6, "Kr–C": 2062.3, "Molière": 2583.7}, {"distance_Å": 0.6, "r²SCAN": 1110.0, "LDA": 1102.3, "PBE0": 1110.0, "ωB97M-V": 1111.6, "Hartree–Fock": 1118.2, "ZBL": 1274.1, "Kr–C": 1136.8, "Molière": 1498.7}, {"distance_Å": 0.7, "r²SCAN": 642.9, "LDA": 636.5, "PBE0": 643.3, "ωB97M-V": 644.8, "Hartree–Fock": 652.2, "MP2": 645.8, "CCSD(T)": 647.8, "ZBL": 752.8, "Kr–C": 660.6, "Molière": 897.0}, {"distance_Å": 0.8, "r²SCAN": 375.9, "LDA": 370.7, "PBE0": 376.5, "ωB97M-V": 377.9, "Hartree–Fock": 385.1, "MP2": 378.2, "CCSD(T)": 380.4, "ZBL": 462.4, "Kr–C": 399.1, "Molière": 548.7}, {"distance_Å": 0.9, "r²SCAN": 223.2, "LDA": 218.9, "PBE0": 223.8, "ωB97M-V": 225.1, "Hartree–Fock": 232.0, "MP2": 224.6, "CCSD(T)": 227.1, "ZBL": 292.9, "Kr–C": 248.1, "Molière": 341.1}, {"distance_Å": 1.0, "r²SCAN": 135.3, "LDA": 131.7, "PBE0": 136.0, "ωB97M-V": 137.1, "Hartree–Fock": 143.8, "MP2": 136.4, "CCSD(T)": 138.8, "ZBL": 190.3, "Kr–C": 157.5, "Molière": 214.7}, {"distance_Å": 1.1, "r²SCAN": 83.15, "LDA": 79.91, "PBE0": 83.8, "ωB97M-V": 84.91, "Hartree–Fock": 91.38, "MP2": 83.98, "CCSD(T)": 86.35, "ZBL": 126.3, "Kr–C": 101.6, "Molière": 136.5}, {"distance_Å": 1.2, "r²SCAN": 50.95, "LDA": 48.0, "PBE0": 51.57, "ωB97M-V": 52.67, "Hartree–Fock": 58.95, "MP2": 51.62, "CCSD(T)": 53.89, "ZBL": 85.51, "Kr–C": 66.38, "Molière": 87.52}, {"distance_Å": 1.3, "r²SCAN": 30.62, "LDA": 27.9, "PBE0": 31.21, "ωB97M-V": 32.28, "Hartree–Fock": 38.31, "MP2": 31.12, "CCSD(T)": 33.28, "ZBL": 58.92, "Kr–C": 43.77, "Molière": 56.51}, {"distance_Å": 1.4, "r²SCAN": 17.78, "LDA": 15.27, "PBE0": 18.36, "ωB97M-V": 19.37, "Hartree–Fock": 25.14, "MP2": 18.14, "CCSD(T)": 20.16, "ZBL": 41.26, "Kr–C": 29.09, "Molière": 36.7}, {"distance_Å": 1.5, "r²SCAN": 9.85, "LDA": 7.517, "PBE0": 10.43, "ωB97M-V": 11.36, "Hartree–Fock": 16.89, "MP2": 10.11, "CCSD(T)": 11.99, "ZBL": 29.32, "Kr–C": 19.45, "Molière": 23.96}, {"distance_Å": 1.6, "r²SCAN": 5.154, "LDA": 2.974, "PBE0": 5.737, "ωB97M-V": 6.601, "Hartree–Fock": 11.38, "MP2": 5.344, "CCSD(T)": 7.078, "ZBL": 21.12, "Kr–C": 13.08, "Molière": 15.71}, {"distance_Å": 1.8, "r²SCAN": 0.347, "LDA": -1.157, "PBE0": 1.088, "ωB97M-V": 1.947, "Hartree–Fock": 5.914, "MP2": 1.485, "CCSD(T)": 2.289, "ZBL": 11.35, "Kr–C": 5.983, "Molière": 6.832}, {"distance_Å": 2.0, "r²SCAN": -1.257, "LDA": -2.495, "PBE0": -0.511, "ωB97M-V": 0.313, "Hartree–Fock": 3.417, "MP2": -0.109, "CCSD(T)": 0.488, "ZBL": 6.346, "Kr–C": 2.774, "Molière": 3.008}, {"distance_Å": 2.2, "r²SCAN": -1.809, "LDA": -3.184, "PBE0": -1.288, "ωB97M-V": -0.508, "Hartree–Fock": 1.701, "MP2": -0.275, "CCSD(T)": -0.371, "ZBL": 3.659, "Kr–C": 1.3, "Molière": 1.338}], "closest_approach": {"about": "The turning point of a head-on collision with that energy in the centre-of-mass frame, by interpolating each method's energies.", "values": [{"energy_eV": 1, "distance_Å": {"r²SCAN": 1.755, "LDA": 1.67, "PBE0": 1.807, "ωB97M-V": 1.896, "MP2": 1.837, "CCSD(T)": 1.926, "ZBL": 2.705, "Kr–C": 2.27, "Molière": 2.272}, "formulas'_errors_in_%_of_r²SCAN's_distance": {"ZBL": 54.1, "Kr–C": 29.3, "Molière": 29.4}, "of_the_methods_but_Hartree–Fock": {"spread_in_%_of_r²SCAN's_distance": 14.6, "against_ZBL": "all stop the atoms closer together"}}, {"energy_eV": 3, "distance_Å": {"r²SCAN": 1.666, "LDA": 1.599, "PBE0": 1.692, "ωB97M-V": 1.733, "Hartree–Fock": 2.041, "MP2": 1.698, "CCSD(T)": 1.755, "ZBL": 2.274, "Kr–C": 1.98, "Molière": 2.001}, "formulas'_errors_in_%_of_r²SCAN's_distance": {"ZBL": 36.5, "Kr–C": 18.8, "Molière": 20.1}, "of_the_methods_but_Hartree–Fock": {"spread_in_%_of_r²SCAN's_distance": 9.3, "against_ZBL": "all stop the atoms closer together"}}, {"energy_eV": 10, "distance_Å": {"r²SCAN": 1.498, "LDA": 1.462, "PBE0": 1.507, "ωB97M-V": 1.524, "Hartree–Fock": 1.636, "MP2": 1.502, "CCSD(T)": 1.535, "ZBL": 1.843, "Kr–C": 1.668, "Molière": 1.708}, "formulas'_errors_in_%_of_r²SCAN's_distance": {"ZBL": 23.0, "Kr–C": 11.4, "Molière": 14.1}, "of_the_methods_but_Hartree–Fock": {"spread_in_%_of_r²SCAN's_distance": 4.9, "against_ZBL": "all stop the atoms closer together"}}, {"energy_eV": 30, "distance_Å": {"r²SCAN": 1.304, "LDA": 1.287, "PBE0": 1.308, "ωB97M-V": 1.315, "Hartree–Fock": 1.358, "MP2": 1.307, "CCSD(T)": 1.321, "ZBL": 1.493, "Kr–C": 1.392, "Molière": 1.447}, "formulas'_errors_in_%_of_r²SCAN's_distance": {"ZBL": 14.5, "Kr–C": 6.8, "Molière": 11.0}, "of_the_methods_but_Hartree–Fock": {"spread_in_%_of_r²SCAN's_distance": 2.6, "against_ZBL": "all stop the atoms closer together"}}, {"energy_eV": 100, "distance_Å": {"r²SCAN": 1.062, "LDA": 1.055, "PBE0": 1.063, "ωB97M-V": 1.066, "Hartree–Fock": 1.08, "MP2": 1.064, "CCSD(T)": 1.069, "ZBL": 1.159, "Kr–C": 1.104, "Molière": 1.17}, "formulas'_errors_in_%_of_r²SCAN's_distance": {"ZBL": 9.2, "Kr–C": 3.9, "Molière": 10.2}, "of_the_methods_but_Hartree–Fock": {"spread_in_%_of_r²SCAN's_distance": 1.3, "against_ZBL": "all stop the atoms closer together"}}, {"energy_eV": 300, "distance_Å": {"r²SCAN": 0.843, "LDA": 0.84, "PBE0": 0.843, "ωB97M-V": 0.844, "Hartree–Fock": 0.849, "MP2": 0.844, "CCSD(T)": 0.846, "ZBL": 0.895, "Kr–C": 0.859, "Molière": 0.927}, "formulas'_errors_in_%_of_r²SCAN's_distance": {"ZBL": 6.1, "Kr–C": 2.0, "Molière": 10.0}, "of_the_methods_but_Hartree–Fock": {"spread_in_%_of_r²SCAN's_distance": 0.7, "against_ZBL": "all stop the atoms closer together"}}, {"energy_eV": 1000, "distance_Å": {"r²SCAN": 0.619, "LDA": 0.617, "PBE0": 0.619, "ωB97M-V": 0.619, "Hartree–Fock": 0.62, "ZBL": 0.645, "Kr–C": 0.623, "Molière": 0.678}, "formulas'_errors_in_%_of_r²SCAN's_distance": {"ZBL": 4.3, "Kr–C": 0.7, "Molière": 9.7}, "of_the_methods_but_Hartree–Fock": {"spread_in_%_of_r²SCAN's_distance": 0.3, "against_ZBL": "all stop the atoms closer together"}}, {"energy_eV": 3000, "distance_Å": {"r²SCAN": 0.4396, "LDA": 0.439, "PBE0": 0.4395, "ωB97M-V": 0.4396, "Hartree–Fock": 0.4399, "ZBL": 0.4558, "Kr–C": 0.4424, "Molière": 0.4739}, "formulas'_errors_in_%_of_r²SCAN's_distance": {"ZBL": 3.7, "Kr–C": 0.6, "Molière": 7.8}, "of_the_methods_but_Hartree–Fock": {"spread_in_%_of_r²SCAN's_distance": 0.1, "against_ZBL": "all stop the atoms closer together"}}]}, "momentum_transfer_cross_section": {"about": "The classical scattering integral of 1 − cos θ over the impact area, at that energy in the centre-of-mass frame, by our own quadrature. A calculated curve counts only where it's positive, so the pair's attraction is left out. The nuclear stopping is the energy that the moving atom loses to one at rest, integrated over the impact area, and so is that area times half its loss in a head-on collision. It's for the elements' mean masses, and leaves out electronic stopping.", "values": [{"energy_eV": 100, "area_Å²": {"r²SCAN": 4.06, "LDA": 4.01, "PBE0": 4.07, "ωB97M-V": 4.08, "MP2": 4.07, "CCSD(T)": 4.11, "ZBL": 4.91, "Kr–C": 4.41, "Molière": 4.89}, "formulas'_errors_in_%_of_r²SCAN's_area": {"ZBL": 21.0, "Kr–C": 8.7, "Molière": 20.4}, "nuclear_stopping": {"Ca on Os": {"energy_in_the_laboratory_eV": 121, "eV_Å²": {"r²SCAN": 141.0, "ZBL": 171.0}}, "Os on Ca": {"energy_in_the_laboratory_eV": 575, "eV_Å²": {"r²SCAN": 671.0, "ZBL": 812.0}}}}, {"energy_eV": 300, "area_Å²": {"r²SCAN": 2.63, "LDA": 2.61, "PBE0": 2.63, "ωB97M-V": 2.63, "MP2": 2.63, "CCSD(T)": 2.64, "ZBL": 3.0, "Kr–C": 2.76, "Molière": 3.17}, "formulas'_errors_in_%_of_r²SCAN's_area": {"ZBL": 14.2, "Kr–C": 5.1, "Molière": 20.7}, "nuclear_stopping": {"Ca on Os": {"energy_in_the_laboratory_eV": 363, "eV_Å²": {"r²SCAN": 274.0, "ZBL": 313.0}}, "Os on Ca": {"energy_in_the_laboratory_eV": 1724, "eV_Å²": {"r²SCAN": 1300.0, "ZBL": 1490.0}}}}, {"energy_eV": 1000, "area_Å²": {"r²SCAN": 1.48, "LDA": 1.48, "PBE0": 1.48, "ωB97M-V": 1.48, "ZBL": 1.62, "Kr–C": 1.5, "Molière": 1.78}, "formulas'_errors_in_%_of_r²SCAN's_area": {"ZBL": 9.1, "Kr–C": 1.5, "Molière": 20.2}, "nuclear_stopping": {"Ca on Os": {"energy_in_the_laboratory_eV": 1211, "eV_Å²": {"r²SCAN": 516.0, "ZBL": 563.0}}, "Os on Ca": {"energy_in_the_laboratory_eV": 5746, "eV_Å²": {"r²SCAN": 2450.0, "ZBL": 2670.0}}}}, {"energy_eV": 3000, "area_Å²": {"r²SCAN": 0.781, "LDA": 0.779, "PBE0": 0.781, "ωB97M-V": 0.781, "ZBL": 0.842, "Kr–C": 0.791, "Molière": 0.928}, "formulas'_errors_in_%_of_r²SCAN's_area": {"ZBL": 7.9, "Kr–C": 1.3, "Molière": 18.9}, "nuclear_stopping": {"Ca on Os": {"energy_in_the_laboratory_eV": 3632, "eV_Å²": {"r²SCAN": 815.0, "ZBL": 880.0}}, "Os on Ca": {"energy_in_the_laboratory_eV": 17239, "eV_Å²": {"r²SCAN": 3870.0, "ZBL": 4180.0}}}}]}, "electronic_states": {"about": "In r²SCAN. The screening is the energy as a share of the bare nuclei's repulsion. The spin is the excess of electrons with one spin over those with the other, or 2S. Where S² is well over S(S + 1), the determinant mixes several spin states, and its spin needn't be the true ground state's. Other methods' spins are given where their lowest configuration's differs. A dipole is positive if the second atom's end is. The next configuration's energy is over the lowest's, and is given only where one that was run lies within 1 eV. It has to differ in its numbers of σ, π, δ or φ electrons, or of doubly filled orbitals.", "values": [{"distance_Å": 0.3, "screening": 0.119, "electrons": "36 σ, 40 π, 16 δ, 4 φ", "spin": 0, "S²": 0.0, "highest_filled_level_eV": -4.16, "dipole_D": 4.54, "next_configuration_eV": 0.4, "starts_tried": 10}, {"distance_Å": 0.35, "screening": 0.0926, "electrons": "36 σ, 40 π, 16 δ, 4 φ", "spin": 0, "S²": 0.0, "highest_filled_level_eV": -4.33, "dipole_D": 3.58, "starts_tried": 11}, {"distance_Å": 0.4, "screening": 0.0727, "electrons": "36 σ, 40 π, 16 δ, 4 φ", "spin": 0, "S²": 0.0, "highest_filled_level_eV": -4.1, "dipole_D": 2.77, "starts_tried": 11}, {"distance_Å": 0.45, "screening": 0.0574, "electrons": "36 σ, 40 π, 16 δ, 4 φ", "spin": 0, "S²": 0.0, "highest_filled_level_eV": -3.93, "dipole_D": 1.28, "starts_tried": 11}, {"distance_Å": 0.5, "screening": 0.0459, "electrons": "36 σ, 40 π, 16 δ, 4 φ", "spin": 0, "S²": 0.0, "highest_filled_level_eV": -3.8, "dipole_D": -0.37, "starts_tried": 8}, {"distance_Å": 0.6, "screening": 0.0304, "electrons": "36 σ, 40 π, 16 δ, 4 φ", "spin": 0, "S²": 0.0, "highest_filled_level_eV": -3.76, "dipole_D": -1.08, "starts_tried": 5}, {"distance_Å": 0.7, "screening": 0.0206, "electrons": "36 σ, 40 π, 16 δ, 4 φ", "spin": 0, "S²": 0.0, "highest_filled_level_eV": -3.99, "dipole_D": -0.84, "starts_tried": 6}, {"distance_Å": 0.8, "screening": 0.0137, "electrons": "36 σ, 40 π, 16 δ, 4 φ", "spin": 0, "S²": 0.0, "highest_filled_level_eV": -4.89, "dipole_D": -0.52, "starts_tried": 6}, {"distance_Å": 0.9, "screening": 0.00918, "electrons": "36 σ, 40 π, 16 δ, 4 φ", "spin": 0, "S²": 0.0, "highest_filled_level_eV": -6.31, "dipole_D": 0.51, "starts_tried": 5}, {"distance_Å": 1.0, "screening": 0.00618, "electrons": "36 σ, 40 π, 16 δ, 4 φ", "spin": 0, "S²": 0.0, "highest_filled_level_eV": -5.91, "dipole_D": 1.07, "starts_tried": 5}, {"distance_Å": 1.1, "screening": 0.00418, "electrons": "36 σ, 40 π, 16 δ, 4 φ", "spin": 0, "S²": 0.0, "highest_filled_level_eV": -5.52, "dipole_D": 1.0, "starts_tried": 6}, {"distance_Å": 1.2, "screening": 0.00279, "electrons": "36 σ, 40 π, 16 δ, 4 φ", "spin": 0, "S²": 0.0, "highest_filled_level_eV": -5.26, "dipole_D": 0.53, "starts_tried": 7}, {"distance_Å": 1.3, "screening": 0.00182, "electrons": "36 σ, 40 π, 16 δ, 4 φ", "spin": 0, "S²": 0.0, "highest_filled_level_eV": -4.75, "dipole_D": -0.14, "starts_tried": 11}, {"distance_Å": 1.4, "screening": 0.00114, "electrons": "36 σ, 40 π, 16 δ, 4 φ", "spin": 0, "S²": 0.0, "highest_filled_level_eV": -4.0, "dipole_D": -0.89, "starts_tried": 15}, {"distance_Å": 1.5, "screening": 0.000675, "electrons": "36 σ, 40 π, 16 δ, 4 φ", "spin": 0, "S²": 0.0, "highest_filled_level_eV": -3.46, "dipole_D": -1.67, "next_configuration_eV": 0.95, "starts_tried": 15}, {"distance_Å": 1.6, "screening": 0.000377, "electrons": "36 σ, 40 π, 16 δ, 4 φ", "spin": 0, "S²": 0.0, "highest_filled_level_eV": -3.08, "dipole_D": -2.44, "spin_in_other_methods": {"Hartree–Fock": 2}, "next_configuration_eV": 0.27, "starts_tried": 15}, {"distance_Å": 1.8, "screening": 2.85e-05, "electrons": "37 σ, 40 π, 15 δ, 4 φ", "spin": 2, "S²": 2.03, "highest_filled_level_eV": -3.87, "dipole_D": -5.82, "next_configuration_eV": 0.63, "starts_tried": 18}, {"distance_Å": 2.0, "screening": -0.000115, "electrons": "37 σ, 40 π, 15 δ, 4 φ", "spin": 2, "S²": 2.05, "highest_filled_level_eV": -3.38, "dipole_D": -6.34, "spin_in_other_methods": {"Hartree–Fock": 4}, "next_configuration_eV": 0.38, "starts_tried": 19}, {"distance_Å": 2.2, "screening": -0.000182, "electrons": "37 σ, 40 π, 15 δ, 4 φ", "spin": 2, "S²": 2.08, "highest_filled_level_eV": -2.9, "dipole_D": -6.51, "spin_in_other_methods": {"Hartree–Fock": 4}, "next_configuration_eV": 0.0, "starts_tried": 24}]}, "convergence_with_the_basis": [{"distance_Å": 0.45, "r²SCAN_eV": {"double_zeta": 2820.9, "triple_zeta": 2792.6, "quadruple_zeta": 2789.4}, "triple_over_quadruple_in_%": 0.1}, {"distance_Å": 0.8, "r²SCAN_eV": {"double_zeta": 385.9, "triple_zeta": 375.9, "quadruple_zeta": 374.5}, "triple_over_quadruple_in_%": 0.4}, {"distance_Å": 1.3, "r²SCAN_eV": {"double_zeta": 32.36, "triple_zeta": 30.62, "quadruple_zeta": 30.3}, "triple_over_quadruple_in_%": 1.0}, {"distance_Å": 1.6, "r²SCAN_eV": {"double_zeta": 5.926, "triple_zeta": 5.154, "quadruple_zeta": 5.056}, "triple_over_quadruple_in_%": 1.9}], "against_VASP": {"about": "How close VASP's PAW files can come. These are other runs than those above: r²SCAN without spin and with Fermi smearing of 0.3 eV, for the pair and its atoms, so that both codes treat spin and occupations alike. The values are free energies. VASP had its PBE-made files, a cubic box of 11 Å and the stated cutoff. Its error is against PySCF with all electrons, and includes those of its frozen cores, its overlapping spheres, its cutoff and its box, and that of PySCF's basis. The box's reached 3.5% in tests with Cs, at 3 eV. VASP's error is given as a percentage only where the all-electron repulsion is over 3 eV. A null is a run that didn't converge or finish, as VASP's may not where its spheres overlap far.", "values": [{"distance_Å": 1.0, "all_electrons_eV": 133.7, "VASP_eV": {"Ca_pv and Os at 400 eV": 82.68, "Ca_sv and Os_pv at 400 eV": 161.9, "Ca_sv_GW and Os_sv_GW at 900 eV": 153.9}, "error_in_%": {"Ca_pv and Os at 400 eV": -38.2, "Ca_sv and Os_pv at 400 eV": 21.1, "Ca_sv_GW and Os_sv_GW at 900 eV": 15.1}}, {"distance_Å": 1.1, "all_electrons_eV": 81.49, "VASP_eV": {"Ca_pv and Os at 400 eV": 52.97, "Ca_sv and Os_pv at 400 eV": 106.2, "Ca_sv_GW and Os_sv_GW at 900 eV": 94.45}, "error_in_%": {"Ca_pv and Os at 400 eV": -35.0, "Ca_sv and Os_pv at 400 eV": 30.3, "Ca_sv_GW and Os_sv_GW at 900 eV": 15.9}}, {"distance_Å": 1.2, "all_electrons_eV": 49.3, "VASP_eV": {"Ca_pv and Os at 400 eV": 33.46, "Ca_sv and Os_pv at 400 eV": 67.89, "Ca_sv_GW and Os_sv_GW at 900 eV": 56.28}, "error_in_%": {"Ca_pv and Os at 400 eV": -32.1, "Ca_sv and Os_pv at 400 eV": 37.7, "Ca_sv_GW and Os_sv_GW at 900 eV": 14.2}}, {"distance_Å": 1.3, "all_electrons_eV": 28.96, "VASP_eV": {"Ca_pv and Os at 400 eV": 20.18, "Ca_sv and Os_pv at 400 eV": 41.34, "Ca_sv_GW and Os_sv_GW at 900 eV": 32.17}, "error_in_%": {"Ca_pv and Os at 400 eV": -30.3, "Ca_sv and Os_pv at 400 eV": 42.8, "Ca_sv_GW and Os_sv_GW at 900 eV": 11.1}}, {"distance_Å": 1.4, "all_electrons_eV": 16.09, "VASP_eV": {"Ca_pv and Os at 400 eV": 11.25, "Ca_sv and Os_pv at 400 eV": 23.45, "Ca_sv_GW and Os_sv_GW at 900 eV": 17.35}, "error_in_%": {"Ca_pv and Os at 400 eV": -30.1, "Ca_sv and Os_pv at 400 eV": 45.8, "Ca_sv_GW and Os_sv_GW at 900 eV": 7.9}}, {"distance_Å": 1.5, "all_electrons_eV": 8.082, "VASP_eV": {"Ca_pv and Os at 400 eV": 5.497, "Ca_sv and Os_pv at 400 eV": 12.04, "Ca_sv_GW and Os_sv_GW at 900 eV": 8.531}, "error_in_%": {"Ca_pv and Os at 400 eV": -32.0, "Ca_sv and Os_pv at 400 eV": 48.9, "Ca_sv_GW and Os_sv_GW at 900 eV": 5.5}}, {"distance_Å": 1.6, "all_electrons_eV": 3.24, "VASP_eV": {"Ca_pv and Os at 400 eV": 1.964, "Ca_sv and Os_pv at 400 eV": 5.23, "Ca_sv_GW and Os_sv_GW at 900 eV": 3.413}, "error_in_%": {"Ca_pv and Os at 400 eV": -39.4, "Ca_sv and Os_pv at 400 eV": 61.4, "Ca_sv_GW and Os_sv_GW at 900 eV": 5.3}}, {"distance_Å": 1.8, "all_electrons_eV": -1.221, "VASP_eV": {"Ca_pv and Os at 400 eV": -1.345, "Ca_sv and Os_pv at 400 eV": -0.666, "Ca_sv_GW and Os_sv_GW at 900 eV": -1.183}}, {"distance_Å": 2.0, "all_electrons_eV": -2.744, "VASP_eV": {"Ca_pv and Os at 400 eV": -2.588, "Ca_sv and Os_pv at 400 eV": -2.513, "Ca_sv_GW and Os_sv_GW at 900 eV": -2.757}}, {"distance_Å": 2.2, "all_electrons_eV": -3.344, "VASP_eV": {"Ca_pv and Os at 400 eV": -3.172, "Ca_sv and Os_pv at 400 eV": -3.25, "Ca_sv_GW and Os_sv_GW at 900 eV": -3.372}}]}, "notes_on_the_results": {"doubts": ["At 2 Å a coupled-cluster amplitude is over 0.25, so one determinant describes the pair poorly, and MP2 and CCSD(T) are less sure there.", "At 1.4, 1.5, 1.6 Å MP2 is over 1.5 eV and over 10% from CCSD(T), so its second order isn't enough there."]}, "run_times": ["a free atom's levels in PySCF, in r²SCAN and then Hartree–Fock, to choose its frozen core, 2 runs (1 atoms): 3 to 20 s each on 16 vCPUs (AMD EPYC).", "all-electron runs of a free atom in PySCF: a search of its configurations in r²SCAN, and then LDA, PBE0, ωB97M-V, Hartree–Fock, MP2 and CCSD(T), 2 runs (1 atoms): 25 to 340 s each on 16 vCPUs (Intel Xeon).", "all-electron runs of the pair at each distance in PySCF: a search of its configurations in r²SCAN, and then LDA, PBE0, ωB97M-V, Hartree–Fock, MP2 and CCSD(T) (2 atoms): 3,151 s on 32 vCPUs (Intel Xeon).", "a search of the pair's configurations, in all-electron Hartree–Fock in PySCF (2 atoms): 3,388 s on 16 vCPUs (AMD EPYC).", "all-electron runs of a free atom in PySCF, from each high-spin filling of its s and d orbitals: r²SCAN, LDA, PBE0, ωB97M-V, Hartree–Fock, MP2 and CCSD(T) (1 atoms): 631 s on 16 vCPUs (AMD EPYC).", "all-electron r²SCAN single points without spin in PySCF, of the pair and its atoms (2 atoms): 178 s on 16 vCPUs (AMD EPYC)."]}